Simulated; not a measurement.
{"formula": "YAu2Si", "space_group": "Cmcm", "property": "Bader charges", "method": {"name": "r²SCAN, with Bader's analysis of the density", "program": "our DFT code", "known_error": "In our tests on over 100 crystals, our DFT code's and VASP's mean charges of an element differed by 0.01 e in the median, and by about 0.3 e at most, in perchlorates, where our DFT code's match a calculation with all the electrons."}, "notes": ["A Bader charge is not an oxidation state: in a salt it's usually smaller, and in an alloy it also counts how the atoms share the space.", "Our own script averages the atoms' charges, and gives any maximum of the density on a bond between two like atoms of a non-metal or metalloid to those atoms.", "Electrons between the atoms, as in an electride, count as an atom's unless the density has a maximum there.", "The values leave out spin–orbit coupling."], "caution": "The crystal's structure or ground state is in some doubt; see the notes after the results.", "structure": {"cell": {"a": 4.152, "b": 10.369, "c": 7.067}, "sites": [["Y", "4c", 0, 0.0665, 0.25], ["Au", "8f", 0, 0.3644, 0.0498], ["Si", "4c", 0, 0.7804, 0.25]], "relaxed_in": "r²SCAN", "starting_structure": "a calculated one from the Alexandria database"}, "values": {"mean_charges_e": {"Y": 1.81, "Au": -0.95, "Si": 0.08}, "mean_basin_volumes_Å3": {"Y": 14.8, "Au": 23.0, "Si": 15.3}}, "ground_state": {"method": "r²SCAN", "program": "our DFT code", "energy_above_hull_meV_per_atom": 45, "magnetic_order": "none"}, "notes_on_the_results": {"notes": ["The remaining notes are on the crystal's structure and ground state.", "The crystal lies 45 meV per atom above another structure of this formula, one built by analogy with a form of RbAu₂Si, in space group Pnma."]}, "run_times": {"this_property": ["Our DFT code, r²SCAN single point with Bader charges (8 atoms, 576 k-points): 22 s on 4 vCPUs (AMD EPYC)."]}}